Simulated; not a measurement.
{"property": "core-level binding energies and their shifts (XPS)", "surface": "bare CoSi₂(111), ending in a Si–Co–Si trilayer", "species": "O3 (ozone), after a reaction on the surface. It is split into 2 × O (bonded to the surface's Si) and O (bonded to the surface's Co and Si). Within the adsorbate 2 O–O bonds opened. Within the slab 4 Co–Si bonds opened and 4 Co–Si bonds formed.", "structure_from": "r²SCAN+rVV10 in our DFT code relaxed it, after a search with a learned potential. That search was for the whole adsorbate and met this product on the way, so other products may lie lower, and the barrier to it wasn't calculated. In that functional it lies at -11.93 eV from the clean slab and the free adsorbate.", "series": ["Core levels of the products of the adsorption of oxidants on bare CoSi₂(111), ending in a Si–Co–Si trilayer, changing the oxidant", "Core levels of the products of the adsorption of O3 on bare silicides and aluminides, changing the compound"], "slab": "The slab was cut from the bulk crystal, with 3 Si–Co–Si trilayers. The lowest is held at the bulk's places. Here its cell has 54 Si, 27 Co and 3 O in all, on 1.10 nm², which makes 0.91 of the added species per nm².", "definition": "A binding energy is the energy that takes one electron out of that atom's core shell, with the other electrons relaxed and the nuclei held, as in the main line of an X-ray photoelectron spectrum (XPS). It counts from the Fermi level. For a shift from a gas, the clean face's work function is added. A shift is this line less the other, so that a positive one is a higher binding energy. Its initial-state part is the change in the depth of the shell's Kohn–Sham level without a hole, and its final-state part is the rest, which is negative where the hole is better screened. Satellites, multiplets and vibrations are left out.", "method": "Plane-wave PAW DFT in VASP 6.6.1, in r²SCAN, RPBE and PBEsol, all on that one structure, with a cutoff of 450 eV, real-space projectors, Gaussian smearing of 0.15 eV, a shifted 3×3 mesh, and the Coulomb kernel cut off across the vacuum. The PAW files are Si_GW, Co and O. Each energy is the difference of two self-consistent total energies, with and without the hole (ΔSCF). The hole is spherical and has no spin, and the rest of the core is frozen. The runs have no spin. The electron goes to the Fermi level. Our own classical correction, for a charge and its mirror image with the calculated dipole, takes out the repulsion of the hole's periodic images. Charges are Bader's, from critic2, and count the hole's own. They're only a rough guide to a shift, since a hole makes its atom's basin swell, and the border between two atoms of one element moves easily. So a species' gain of Bader electrons overstates what the hole draws from the slab, most of all where its atom is bonded to the surface. A bond here is a distance within about 0.4 Å of the sum of two covalent radii.", "scale": "The calculation gives only differences, so each functional is made to match one measured line of each element, which no shift depends on: O 1s at 539.9 eV in H2O gas (as given by Ozaki et al., 2016); Si 2p3/2 at 107.1 eV in SiH4 gas (our estimate from the 107.3 eV that Ozaki et al., 2016 give for Si 2p, which we take for the doublet's centre); Co 2p3/2 at 778.06 eV from the Fermi level in CoTe₂ (as given by Shelke et al., 2025).", "known_errors": "Our lab check was on faces of metals, clean and with atoms or small molecules. r²SCAN missed 19 measured shifts of the substrate's own top atoms by 0.07 eV on average, or 20% of their mean size (RPBE by 0.06 eV and PBEsol by 0.06 eV), and by 0.1 at most, and had the right sign in 15 of the 15 of 0.2 eV or more. It missed 34 binding energies by 0.20 eV on average, or 0.05% (RPBE by 0.26 eV and PBEsol by 0.27 eV), and by 0.7 at most. In a change of those from one species or surface to another it missed by 0.29 eV, or 23% of the changes' mean size. That met our own marks. It had no case like this one, with such a species on this sort of substrate, so these values' errors may be larger. The scale of Co is set in a metallic crystal, and carries over to other materials less well. On such scales r²SCAN's binding energies of gases were off from measurements by -0.1 to +0.1 eV for Sn, -1.2 to -0.3 eV for Ti, -1.1 to -0.3 eV for Cr, +0.3 to +0.4 eV for Fe and +0.2 to +0.9 eV for Co (at most 0.3%), and no other element was tested. A distance between such a line and another element's has that error too, and shifts between like compounds should be surer. On the molecules by which we chose the PAW files, r²SCAN's shifts differed on average from those of all-electron PySCF, whose whole core relaxes, by 0.03 eV for O (2%; 8 molecules; 0.05 eV in the final-state part alone), 0.18 eV for Si (7%; 6 molecules; 0.11 eV in the final-state part alone) and 0.04 eV for Co (5%; 2 molecules; 0.17 eV in the final-state part alone). In tests on Al, Cu or Ru, a line moved by 0.02 eV on average and 0.07 at most with the holes twice as far apart, at the same coverage (6 holes, in PBEsol); by 0.01 eV on average and 0.02 at most with a finer k-mesh (6 holes, in PBEsol); by 0.04 eV on average and 0.14 at most with a cutoff of 600 eV and exact projectors (6 holes, in r²SCAN). At the top of a tall species the holes' distance moved one by 0.11 eV. No thicker slab of a metal was tested. No shift of a surface species from a free molecule was checked against measurements, and such a one also has the error of the face's vacuum level. The lines are for this coverage, and include the field of the species in the other cells. In three PBEsol tests outside metals, a quarter of the coverage moved a line by 0.14 to 0.37 eV, or 14 to 27% of the species' change to the vacuum level. A line also depends on its structure: bonds 0.02 Å shorter moved one molecule's Hf 4f by 0.22 eV.", "not_calculated": "The lines of 2 further sorts of atom in or beside the species.", "substrate": {"about": "Its own lines are of a hole in a supercell of 81 atoms of the bulk crystal, at the slab's calculated lattice. The scales' crystals have lattices of their own, so even a pure metal's line can differ a little from the one that sets its scale.", "binding_energy_eV": {"Co 2p3/2": {"r²SCAN": 778.54, "RPBE": 778.61, "PBEsol": 778.59}, "Si 2p3/2": {"r²SCAN": 99.39, "RPBE": 99.5, "PBEsol": 99.58}}, "clean_face's_work_function_eV": {"r²SCAN": 5.29, "RPBE": 5.06, "PBEsol": 5.2}, "work_function_with_the_species_in_r²SCAN_eV": 4.89}, "lines": [{"line": "O 1s", "atom": "O1", "which_is": "O, bonded to 3 Si of the surface", "atoms_like_it_with_itself": 1, "bond_lengths_ang": {"surface Si": [1.77, 1.81, 1.81]}, "height_over_the_clean_face's_outermost_heavy_atom_ang": -1.4, "binding_energy_eV": {"r²SCAN": 531.29, "RPBE": 531.24, "PBEsol": 531.46}, "shifts": [{"from": "free O3's O bonded to O", "eV": {"r²SCAN": -5.17, "RPBE": -5.28, "PBEsol": -5.12}, "initial-state_part_in_r²SCAN_eV": -1.34, "final-state_part_in_r²SCAN_eV": -3.83}], "in_r²SCAN": {"bader_charge_without_and_with_the_hole_e": [-1.72, -1.07], "species'_gain_of_bader_electrons_with_the_hole": 0.37, "correction_for_the_hole's_images_already_included_eV": 0.0}}, {"line": "O 1s", "atom": "O2", "which_is": "O, bonded to 2 Si and Co of the surface", "atoms_like_it_with_itself": 1, "bond_lengths_ang": {"surface Si": [1.66, 1.76], "surface Co": [1.99]}, "height_over_the_clean_face's_outermost_heavy_atom_ang": 0.0, "binding_energy_eV": {"r²SCAN": 531.35, "RPBE": 531.3, "PBEsol": 531.52}, "shifts": [{"from": "free O3's O bonded to O", "eV": {"r²SCAN": -5.11, "RPBE": -5.22, "PBEsol": -5.05}, "initial-state_part_in_r²SCAN_eV": -1.46, "final-state_part_in_r²SCAN_eV": -3.65}], "in_r²SCAN": {"bader_charge_without_and_with_the_hole_e": [-1.58, -0.98], "species'_gain_of_bader_electrons_with_the_hole": 0.42, "correction_for_the_hole's_images_already_included_eV": 0.0}}, {"line": "O 1s", "atom": "O3", "which_is": "O, bonded to 2 Si of the surface", "atoms_like_it_with_itself": 1, "bond_lengths_ang": {"surface Si": [1.66, 1.69]}, "height_over_the_clean_face's_outermost_heavy_atom_ang": 1.0, "binding_energy_eV": {"r²SCAN": 530.95, "RPBE": 530.89, "PBEsol": 531.09}, "shifts": [{"from": "free O3's O bonded to O", "eV": {"r²SCAN": -5.51, "RPBE": -5.63, "PBEsol": -5.48}, "initial-state_part_in_r²SCAN_eV": -1.92, "final-state_part_in_r²SCAN_eV": -3.59}], "in_r²SCAN": {"bader_charge_without_and_with_the_hole_e": [-1.61, -0.97], "species'_gain_of_bader_electrons_with_the_hole": 0.38, "correction_for_the_hole's_images_already_included_eV": 0.0}}, {"line": "Si 2p3/2", "atom": "Si4", "which_is": "surface Si bonded to 2 Co and Si, and to 2 O of the species", "atoms_like_it_with_itself": 1, "bond_lengths_ang": {"Co": [2.2, 2.37], "Si": [2.6], "species O": [1.76, 1.77]}, "height_over_the_clean_face's_outermost_heavy_atom_ang": -1.3, "binding_energy_eV": {"r²SCAN": 100.75, "RPBE": 100.75, "PBEsol": 100.8}, "shifts": [{"from": "the substrate's own line", "eV": {"r²SCAN": 1.36, "RPBE": 1.25, "PBEsol": 1.22}, "initial-state_part_in_r²SCAN_eV": 1.07, "final-state_part_in_r²SCAN_eV": 0.29}], "in_r²SCAN": {"bader_charge_without_and_with_the_hole_e": [1.6, 0.94], "correction_for_the_hole's_images_already_included_eV": 0.0}}, {"line": "Co 2p3/2", "atom": "Co5", "which_is": "surface Co bonded to 5 Si, and to O of the species", "atoms_like_it_with_itself": 1, "bond_lengths_ang": {"Si": [2.24, 2.28, 2.33, 2.34, 2.36], "species O": [1.99]}, "height_over_the_clean_face's_outermost_heavy_atom_ang": -0.5, "binding_energy_eV": {"r²SCAN": 778.1, "RPBE": 778.15, "PBEsol": 778.16}, "shifts": [{"from": "the substrate's own line", "eV": {"r²SCAN": -0.44, "RPBE": -0.46, "PBEsol": -0.43}, "initial-state_part_in_r²SCAN_eV": -0.23, "final-state_part_in_r²SCAN_eV": -0.21}], "in_r²SCAN": {"bader_charge_without_and_with_the_hole_e": [-0.56, -0.37], "correction_for_the_hole's_images_already_included_eV": 0.0}}, {"line": "Si 2p3/2", "atom": "Si6", "which_is": "surface Si bonded to Co and Si, and to 2 O of the species", "atoms_like_it_with_itself": 1, "bond_lengths_ang": {"Co": [2.16], "Si": [2.54], "species O": [1.66, 1.66]}, "height_over_the_clean_face's_outermost_heavy_atom_ang": 0.4, "binding_energy_eV": {"r²SCAN": 100.46, "RPBE": 100.44, "PBEsol": 100.54}, "shifts": [{"from": "the substrate's own line", "eV": {"r²SCAN": 1.07, "RPBE": 0.94, "PBEsol": 0.96}, "initial-state_part_in_r²SCAN_eV": 0.83, "final-state_part_in_r²SCAN_eV": 0.24}], "in_r²SCAN": {"bader_charge_without_and_with_the_hole_e": [1.78, 1.35], "correction_for_the_hole's_images_already_included_eV": 0.0}}, {"line": "Si 2p3/2", "atom": "Si7", "which_is": "surface Si bonded to 4 Co and 2 Si, and to O of the species", "atoms_like_it_with_itself": 1, "bond_lengths_ang": {"Co": [2.22, 2.24, 2.28, 2.45], "Si": [2.56, 2.62], "species O": [1.81]}, "height_over_the_clean_face's_outermost_heavy_atom_ang": -3.1, "binding_energy_eV": {"r²SCAN": 100.08, "RPBE": 100.12, "PBEsol": 100.18}, "shifts": [{"from": "the substrate's own line", "eV": {"r²SCAN": 0.69, "RPBE": 0.63, "PBEsol": 0.6}, "initial-state_part_in_r²SCAN_eV": 0.55, "final-state_part_in_r²SCAN_eV": 0.14}], "in_r²SCAN": {"bader_charge_without_and_with_the_hole_e": [1.11, 0.19], "correction_for_the_hole's_images_already_included_eV": 0.0}}], "agreement_of_the_functionals": {"shifts_whose_sign_they_agree_on": 7, "shifts_whose_sign_they_disagree_on": 0, "their_mean_span": "0.12 eV, or 4% of the shifts' mean size"}, "clean_face's_top_atoms'_binding_energies_in_r²SCAN_eV": ["Si bonded to 3 Co and 3 Si, 0.0 Å deep: 98.54", "Co bonded to 7 Si, 0.7 Å deep: 778.24", "Si bonded to 4 Co and 3 Si, 1.4 Å deep: 99.23", "Si bonded to 4 Co, 2.9 Å deep: 99.33"], "structure": {"about": "In Å, with z along the outward normal. The atoms with lines are numbered, and the rest of the species and the slab's nearest atoms follow.", "cell_ang": [[11.259, 0.0, 0.0], [-5.629, 9.75, 0.0], [0.0, 0.0, 19.0]], "atoms": ["O1 0.00 0.00 0.00", "O2 1.56 -1.36 1.42", "O3 1.12 1.06 2.38", "Si4 0.38 -1.72 0.15", "Co5 2.56 -2.99 0.88", "Si6 2.32 0.07 1.80", "Si7 0.57 0.33 -1.68", "Si 0.76 2.55 1.67", "Si -1.31 1.24 0.00", "Co 4.23 0.40 0.86", "Co -1.32 -2.90 0.89", "Co 0.65 -1.83 -2.20", "Co -1.24 1.51 -2.29", "Si 4.35 -4.20 1.46", "Co 2.43 1.50 -2.31", "Si 2.53 -5.10 0.01", "Si 2.50 -2.88 -1.45", "Si 0.55 -4.07 1.43", "Si 4.32 -1.74 -0.05", "Co 0.63 2.62 -0.84", "Si 2.70 1.63 -0.16", "Si -1.28 -0.71 -3.11", "Si -1.30 -2.86 -1.48", "Si 2.49 -0.70 -3.13", "Si 0.59 2.58 -3.22", "Si -1.91 -1.07 1.86", "Si 4.35 2.64 1.47", "Co -3.19 0.36 0.88", "Co 2.43 3.65 0.69", "Si -3.15 0.39 -1.49", "Co 6.09 -2.85 0.85"]}, "run_times": ["the ground state of a slab in VASP, in PBEsol and then RPBE and then r²SCAN (84 atoms): 1,473 s on 16 vCPUs (AMD EPYC).", "a core hole of a slab in VASP, in PBEsol and then RPBE and then r²SCAN, 7 runs (84 atoms): 756 to 1,577 s each on 16 vCPUs (AMD EPYC, Intel Xeon)."]}